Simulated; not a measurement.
{"formula": "LiThPt2Ga2", "space_group": "P-3m1", "property": "optical response and colour of a metal", "method": {"name": "r²SCAN", "program": "dft", "known_error": "In our tests on 21 metals, its reflectance near 633 nm missed the measured one by 4 percentage points in the median, but by 19 to 28 in copper, TiN and AuAl₂, and in an earlier test by 38 in VN."}, "notes": ["The spectrum is that of independent particles, without local fields or spin–orbit coupling. The free electrons' damping isn't calculated, but taken as 0.1 eV. The transitions between bands are smeared by 0.1 eV, and their lifetimes, which would smooth peaks and dips, are left out.", "A reflectance is a flat surface's at normal incidence, and the colour is that of its mirror reflection in daylight. They and ε are means over polarisations. The film is free-standing and has that mean ε, and the sunlight is AM1.5G. The sphere is far smaller than the wavelength, and a value for a range is a mean over photon energy. The dip is the lowest clear local minimum from 390 to 750 nm, and its place is only rough.", "The lowest plasmon is taken as the first energy at which ε₁ rises through zero with an ε₂ under 2, or under 5 if that zero is sharp. The strongest peak of energy loss can lie far higher. Over 8 eV ε₁ often grazes zero, so the plasmon can be many eV wide, and another zero could have counted. Its energy hasn't been tested against measurement."], "values": {"unscreened_plasma_energy_of_free_electrons_eV": 4.64, "least_unscreened_plasma_energy_over_polarisations_eV": 3.89, "polarisation_of_plasmon_and_onset": "across c", "lowest_plasmon_eV": 14.14, "interband_onset_eV": null, "reflectance_percent": {"450 nm": 42, "550 nm": 52, "633 nm": 59, "650 nm": 62}, "permittivity_at_633_nm": {"ε1": -6.6, "ε2": 11}, "dip_in_reflectance": {"wavelength_nm": 400, "reflectance_percent": 39}, "interband_ε2": {"0.5 eV": 100, "0.75 eV": 54, "1 eV": 32, "1.25 eV": 28, "1.5 eV": 22, "2 eV": 11, "3 eV": 9.2, "5 eV": 8.2}, "plasmonic_quality_−ε1/ε2_at_633_nm": 0.6, "colour_CIELAB": {"L*": 77, "a*": 4, "b*": 11, "C*": 11}, "sunlight_absorbed_by_an_opaque_piece_percent": 37, "daylight_through_a_10_nm_film_percent": 38, "width_of_hyperbolic_range_eV": 0.0, "absorption_of_a_small_sphere_in_water_um2_per_um3": {"400 to 700 nm": 23, "700 to 1350 nm": 4.6}, "mean_interband_ε2_from_800_to_2500_nm": 42}, "structure": {"cell": {"a": 4.329, "c": 6.785}, "sites": [["Li", "1a", 0, 0, 0], ["Th", "1b", 0, 0, 0.5], ["Pt", "2d", "1/3", "2/3", 0.2297], ["Ga", "2d", "1/3", "2/3", 0.8385]], "relaxed_in": "r²SCAN", "starting_structure": "a calculated one from the Alexandria database"}, "ground_state": {"method": "r²SCAN", "program": "dft", "energy_above_hull_meV_per_atom": 0, "magnetic_order": "none"}, "notes_on_the_results": {"notes": ["The free electrons' plasma energy is 4.64 eV (5.0 across c and 3.9 along c). The plasmon is given for light polarised across c, where the crystal conducts best. That polarisation's ε₁ first rises through zero at 2.51 eV, but with an ε₂ of 7.7 that is too damped to count as a plasmon. The lowest zero that is sharp, or has little loss, is the plasmon at 14.14 eV.", "For light polarised across c, the ε₂ of the transitions between bands is already over 1 at 0.3 eV, the lowest energy that is looked at, so no onset is given. A clear window, in which it stays under 1 just above the plasmon, is looked for only where the plasmon lies under 5 eV.", "The absorption of a small sphere of it in water has no strong, clear peak between 0.5 and 5 eV, but rises to 62 μm² per μm³ by 5 eV. The sphere's plasmon needs ε₁ near −3.5 and a small ε₂.", "From 2.52 eV to 3.83 eV, ε₁ is negative for one polarisation and positive for another, and that is the widest of several such stretches. But to count as hyperbolic it has to be larger in size than ε₂ in both, and no such range is 0.05 eV wide. Within that stretch it comes nearest at 2.98 eV, where ε is 1.9 + 8.7i across c and −2.3 + 11i along c."]}, "run_times": {"this_property": ["r²SCAN single point with independent-particle optics (6 atoms, 700 k-points, 95 bands, k·p interpolation between the k-points): 1.8 min on 4 vCPUs (Intel Xeon)."]}}